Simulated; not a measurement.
{"fragment": "SiHI2", "formula": "SiHI2", "face": "δ-Ni₂Si(100)", "about": "Part of a network of reactions for the thermal atomic layer deposition of Ni2Si on itself. The slab was cut from the crystal at rev-vdW-DF2's lattice (a = 5.016, b = 3.715, c = 7.040 Å), and is 6.9 Å thick, with its lowest 44% of atoms held and Ni outermost. In rev-vdW-DF2 it had the lowest surface energy, by only 1 to 3%, of 57 endings of 9 low-index faces that aren't polar, each in its smallest cell, at chemical potentials midway between those of the film's equilibria with its two neighbouring solids. In rev-vdW-DF2's tests of this slab with Cl, CO and an adatom, a finer k-mesh than the energies' moved an energy of adsorption by up to 0.007 eV (0.5%), a wider cell (where the site was the same) by 0.009 eV (0.7%), and more held layers by 0.07 eV (5.0%), where the percentages are of those energies' mean size. The film is taken to be this form of the crystal, though it may grow in another, or be amorphous.", "method": "Plane-wave PAW DFT. rev-vdW-DF2 made the structures and vibrations, from starts that learned potentials proposed, and r²SCAN+rVV10, optB88-vdW and RPBE are single points on those structures. optB88-vdW is close kin to rev-vdW-DF2, so their agreement shows little, and RPBE has no dispersion, so it binds large fragments too weakly. A star marks what is adsorbed. Each fragment is alone in its cell on a clean face, where a film that grows is crowded and rough. Energies are electronic, with no zero-point energy unless they say so. The slab is Ni48Si24, with its lowest 32 atoms held, in a cell of 1.05 nm² by 22.5 Å, with a dipole correction. Its k-mesh is 2×2 shifted for structures and 3×3 for energies, which are extrapolated from a Gaussian smearing of 0.2 eV. Each energy had a search for lower electronic states. rev-vdW-DF2's also tested for a magnet, and the other methods have spin only where it found one. Free molecules and solids were relaxed in rev-vdW-DF2 too, in cells and meshes of their own, and each method has one cutoff for them and the slab. Atoms count as bonded within 1.22 times the sum of their covalent radii plus 0.1 Å, and hollows of different stacking aren't told apart. Wavenumbers are with the slab held still, so by the reduced mass the stretch of a bond to one of its atoms is too low, by up to about half where that atom is much the lighter.", "search": "The learned potential PET-MAD relaxed 112 starts, which were made by docking it at random sites. It then tried 64 changes to the lowest. Another learned potential relaxed 144 more starts. DFT relaxed 6 of the proposed structures.", "known_errors": ["Against 9 binding energies of H, O and small molecules on Ru, Rh and Ir, derived from measurements, the mean absolute error was 0.33 eV (29% of the mean size) in rev-vdW-DF2, 0.49 (43%) in r²SCAN+rVV10, 0.33 (29%) in optB88-vdW and 0.29 (25%) in RPBE. In rev-vdW-DF2, all of them were too strong. RPBE's error is mostly that of NH₃ and two alkanes, which it binds too weakly or not at all. In rev-vdW-DF2, 7 differences between them of over 0.2 eV (0.61 on average) were 25% off, and 100% had the right sign. So rev-vdW-DF2 missed our pass mark (0.2 eV and 25%, with differences under 50% off and 85% right in sign). Trends between faces are barely tested. No measured case had a halogen, a precursor or a large ligand, or was on Mo or a compound.", "A random 75 early fragments were searched again, about three times as hard and from another seed. In rev-vdW-DF2 that found a state over 0.1 eV lower (3% of a mean formation energy) in 6 of them, by at most 0.8 eV. The larger ones among them had had about 50 to 65 starts on PET-MAD, where later ones have 112."], "first_starts_that_became_something_else_on_PET-MAD": {"SiHI* + I*": 36, "SiH* + 2 I*": 12, "SiI2* + H*": 5, "H* + 2 I* + Si*": 3}, "formation_energy_eV": {"reaction": "2 HI(g) + SiH4(g) → SiHI2* + 2.5 H2(g)", "rev-vdW-DF2": -3.98, "r²SCAN+rVV10": -4.37, "optB88-vdW": -3.83, "RPBE": -2.77, "range": "1.60 eV, 43% of their mean size (0.54 eV without RPBE)", "signs": "agree"}, "in_rev-vdW-DF2": {"bonded": "I to 1 Ni (×2); Si to 3 Ni", "bonds_to_the_slab_Å": {"I1–Ni(s)": [2.52], "Si2–Ni(s)": [2.26, 2.26, 2.51], "I4–Ni(s)": [2.51]}, "own_bonds_Å": {"I1–Si2": 2.78, "Si2–H3": 1.49, "Si2–I4": 2.79}, "bader_charge_e": 0.12, "bader_charges_e": {"I1": -0.26, "Si2": 1.25, "H3": -0.61, "I4": -0.26}, "work_function_eV": {"clean": 4.95, "with_it": 5.03}, "d_band_centre_of_the_bonded_atoms_when_clean_eV": -1.52, "largest_move_of_a_slab_atom_Å": 0.39, "wavenumbers_cm-1": "16 22 34 66 110 123 169 278 290 592 660 2142", "poses_and_their_eV_above_it_on_the_structures_mesh": [["I to 1 Ni (×2); Si to 3 Ni", 0.0], ["I to 2 Ni; Si to 2 Ni; I to 1 Ni", 0.05], ["I to 2 Ni; Si to 2 Ni and 1 Si; H to 1 Ni", 0.14], ["I to 1 Ni (×2); Si to 3 Ni and 1 Si; H to 1 Ni", 0.2], ["I to 1 Ni (×2); Si to 2 Ni and 1 Si", 0.33]], "structure_Å": "I1 0.00 0.00 2.53; Si2 0.49 -2.38 1.17; H3 -0.35 -3.26 2.02; I4 2.89 -2.74 2.53; Ni(s) -0.21 -0.52 0.08; Ni(s) 0.40 -2.46 -1.34; Ni(s) 2.37 -2.97 0.08"}, "doubts": ["Some of these results are doubtful; see the notes after them."], "notes_on_the_results": {"doubts": ["In DFT 1 of its 6 starts didn't stay whole, and the lowest of those became SiHI* + I*, so this minimum may be a high and short-lived one, whose energy is no guide to how strongly the face binds it."]}, "run_times": ["a search for a fragment's poses with the learned potential PET-MAD (76 atoms): 546 s on 16 vCPUs (AMD EPYC).", "relaxations with a learned potential, and not DFT (76 atoms): 25 s on one shared H100.", "rev-vdW-DF2 relaxation of a slab, 7 runs (72 to 76 atoms): 23 to 246 s each on 16 vCPUs (AMD EPYC, Intel Xeon).", "rev-vdW-DF2 single point on a slab, with a search for lower electronic states, 4 runs (72 to 76 atoms): 21 to 258 s each on 16 vCPUs (AMD EPYC).", "r²SCAN+rVV10 single point on a slab, with a search for lower electronic states, 2 runs (72 to 76 atoms): 89 to 202 s each on 16 vCPUs (AMD EPYC, Intel Xeon).", "optB88-vdW single point on a slab, with a search for lower electronic states, 2 runs (72 to 76 atoms): 32 to 34 s each on 16 vCPUs (AMD EPYC).", "RPBE single point on a slab, with a search for lower electronic states, 2 runs (72 to 76 atoms): 26 to 322 s each on 16 vCPUs (AMD EPYC, Intel Xeon).", "rev-vdW-DF2 force constants of an adsorbate by finite differences in the DFT code (76 atoms): 220 s on 16 vCPUs (AMD EPYC)."]}